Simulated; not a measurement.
{"formula": "BaLa2Sc2O7", "space_group": "P4_2/mnm", "property": "point defect", "of": {"defect": "Sc vacancy"}, "method": {"name": "r²SCAN supercell at one k-point, searched from several starting structures in PBEsol, corrected for its size, and set against HSE06's band edges", "program": "VASP 6.6.1, with our DFT code for the band edges and the permittivity, and pydefect 0.10.1 for the correction", "known_error": "This sort of defect wasn't checked systematically, but donors' levels deeper than 0.1 eV were 0.4 eV from measured ones on average, and anion vacancies' 0.6 eV; formation energies were 0.5 eV off for Schottky and Frenkel pairs, nearly all in halides, and a like calculation of neutral oxygen vacancies was 0.8 eV off."}, "notes": ["Only the nearest neighbours are listed, so longer bonds may be left out.", "The remaining notes are on the crystal's structure and ground state.", "The gap in r²SCAN is typically 20 to 30% too narrow, by our tests."], "caution": "Some of these results are doubtful; see the notes after them.", "values": {"stable_charges": null, "transition_levels": null, "formation_energy_with_fermi_level_at_valence_band_top_eV": null, "formation_energy_with_fermi_level_in_mid_gap_eV": null}, "structure": {"cell": {"a": 5.824, "c": 20.663}, "sites": [["Ba", "4f", 0.2418, 0.2418, 0], ["La", "8j", 0.23, 0.23, 0.1836], ["Sc", "8j", 0.2443, 0.2443, 0.4007], ["O", "4e", 0, 0, 0.0942], ["O", "4e", 0, 0, 0.376], ["O", "4g", 0.2813, 0.7187, 0], ["O", "8h", 0, 0.5, 0.11], ["O", "8j", 0.305, 0.305, 0.2921]], "relaxed_in": "r²SCAN", "starting_structure": "a calculated one from the Materials Project"}, "ground_state": {"method": "r²SCAN", "program": "our DFT code", "energy_above_hull_meV_per_atom": 0, "magnetic_order": "none"}, "notes_on_the_results": {"notes": ["Charges from +3 to −3 were calculated, in a supercell of 192 atoms whose images lie 11.6 Å apart. There, at one mean-value k-point, away from Γ, VASP relaxed 61 defect structures with PBEsol, and then, with r²SCAN, the best at each charge that the defect held. A relaxation stops, often at its first step in the second functional, once it is predicted to gain under 4 meV more in the first or 8 meV in the second, and that gain is counted. One that runs out of steps may have up to 50 meV left. The size correction (after Kumagai and Oba) uses a static permittivity of 25.", "The band edges are HSE06's, by our DFT code, 5.3 eV apart. Aligned by the mean electrostatic potential, HSE06's valence-band top lies 0.69 eV below r²SCAN's, and its conduction-band bottom 0.38 eV above r²SCAN's, whose gap is 4.26 eV with the supercell's settings. Unless it is said below, a deep level stays put while those edges move, so its depth changes by that edge's shift.", "The defect's levels aren't settled, since at a charge of −3 a run didn't finish or didn't settle.", "The study goes on without counting those runs of the defect, so none of the numbers below is settled. As the Fermi level rises through the gap, the defect's charge goes from +1 to −2, then −3. (+1/−2) lies 1.23 eV above the valence-band top and 4.10 eV below the conduction-band bottom. It takes more than one electron at once (negative U), and there the charge 0 lies 0.35 eV higher and −1 lies 0.29 eV higher. (−2/−3) lies 1.50 eV above the valence-band top and 3.83 eV below the conduction-band bottom: its hole traps itself on a single O (one with 4 Ba and 1 Sc neighbours). That comes from the closed shell's own orbital, counted from the band edge, which avoids the self-interaction that spreads such a carrier. This level moves with that edge, so HSE06's shift is no part of its depth.", "At a charge of −3, its 6 nearest O (at first 2.06 to 2.30 Å away) move about 0.15 Å outwards. At a charge of +1, one O atom nearby moves 1.7 Å towards the site, and then has 2 O at 1.47 Å. At a charge of −2 the defect has the trapped hole. 78% of its orbital is on one O. The O's bond to Sc, of 1.94 Å, lengthens by 0.16 Å, and its 4 bonds to Ba, of 2.63 to 2.85 Å, lengthen by between 0.07 and 0.23 Å.", "Formation energy, not settled: 1.04 eV with the Fermi level in mid-gap (3.85 eV at the valence-band top and −6.96 eV at the conduction-band bottom), under the conditions of growth that favour the defect most, with a chemical potential, counted from the element at 0 K, of −8.48 eV for Sc, in equilibrium with O₂ gas at 1000 K and 1 bar and solid BaLa₂O₄ from the Materials Project. Under the conditions that favour it least, it costs 7.75 eV more. Where the energy is below zero, the defect would form until it had moved the Fermi level.", "At a charge of +1 the defect can capture an electron from the conduction-band bottom, which frees 3.76 eV. Its luminescence isn't settled, since its levels aren't, so these numbers are only for information. The atoms then move, by 4.9 amu^½ Å in mass-weighted distance, and give 2.90 eV to phonons, so the emission peaks at 0.86 eV. Of that relaxation, 0.22 eV is the correction for the cell's size, mostly for the ions' polarisation beyond it. The motion and its forces are only those within the cell. By the forces that set off that motion, the phonons' mean energy is 46 meV, and so the Huang–Rhys factor is 64. That makes the band 0.85 eV wide at half its height in the cold, and 1.02 eV at 300 K. The two states' parabolas cross 0.06 eV up, which is the classical barrier to capture without light. Any error in HSE06's gap passes into these energies. This capture is at the level (+1/0), 1.57 eV above the valence-band top and 3.76 eV below the conduction-band bottom. That isn't among the levels above, since the state at a charge of 0 misses being stable by 0.35 eV where it comes nearest. In that state, with one unpaired electron and 54% of the atoms' spin on one O, one O atom nearby moves 1.4 Å, and then has 1 O at 1.38 Å.", "At a charge of +3 and −3 at least one starting structure didn't settle, or rearranged the whole cell, and is left out. At a charge of −1 or above, the vacancy's holes can bond the anions around it in many ways. So further starting structures brought those anions together, or moved one towards the empty site. The most promising new structures, if any, were also relaxed in r²SCAN, and count where it finds them clearly lower. A still lower one isn't ruled out. Much of the conduction-band bottom lies on La, whose 4f levels r²SCAN misplaces, so the defect's levels are less sure than usual.", "These further numbers aren't settled. A state at a charge of +2 isn't counted, since this method can't put a further, loosely held hole on the same footing as the trapped first one. If it is counted, then by r²SCAN's own states, at +3, +2, +1, 0, −1, −2 and −3, without the trapped one, (+2/+1) lies 0.85 eV above the valence-band top."]}, "run_times": {"this_property": ["Our DFT code, r²SCAN single point (48 atoms, 16 k-points): 43 s on 4 vCPUs (Intel Xeon).", "Our DFT code, HSE06 single point with band energies (48 atoms, 16 k-points, bands at 2 k-points): 7.2 min on 32 vCPUs (Intel Xeon).", "Our DFT code, r²SCAN single point with band energies (48 atoms, 36 k-points, bands at 4 k-points): 24 s on 16 vCPUs (Intel Xeon).", "Our DFT code, r²SCAN DFPT Γ-point phonons, permittivity and Born charges with their ground state (48 atoms, 16 k-points, 16-point k-mesh for the field's response in a reduced basis): 25 min on 16 vCPUs (AMD EPYC).", "pydefect, finite-size charge corrections, 74 runs: 2 to 8 s each on 4 vCPUs, summing to 4.3 min.", "Its runs, timed or not, include those on the perfect crystal, and any on an element, but not those behind its hull of competing phases."]}}